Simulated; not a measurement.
{"formula": "C18H17ClO2S", "space_group": "P-1", "property": "Bader charges", "method": {"name": "r²SCAN+rVV10, with Bader's analysis of the density", "program": "our DFT code", "known_error": "In our tests on over 100 crystals, our DFT code's and VASP's mean charges of an element differed by 0.01 e in the median, and by about 0.3 e at most, in perchlorates, where our DFT code's match a calculation with all the electrons."}, "notes": ["Sites are numbered by element in the order of the structure's list, and are given only where an element's atoms differ by 0.05 e or more.", "A Bader charge is not an oxidation state: in a salt it's usually smaller, and in an alloy it also counts how the atoms share the space.", "Our own script averages the atoms' charges, and gives any maximum of the density on a bond between two like atoms of a non-metal or metalloid to those atoms.", "The remaining notes are on the crystal's structure and ground state.", "In a crystal of molecules, the gap in r²SCAN+rVV10 was typically 35 to 45% narrower than by G₀W₀ in our tests."], "structure": {"cell": {"a": 7.288, "b": 7.879, "c": 14.255, "alpha": 105.66, "beta": 97.39, "gamma": 103.64}, "sites": [["C", "2i", 0.0105, 0.0888, 0.3721], ["C", "2i", 0.0082, 0.3281, 0.1109], ["C", "2i", 0.0602, 0.826, 0.8603], ["C", "2i", 0.0489, 0.0506, 0.137], ["C", "2i", 0.089, 0.3547, 0.5586], ["C", "2i", 0.0923, 0.0617, 0.717], ["C", "2i", 0.0983, 0.7653, 0.4765], ["C", "2i", 0.1271, 0.8949, 0.5684], ["C", "2i", 0.1336, 0.5029, 0.6565], ["C", "2i", 0.1819, 0.358, 0.0788], ["C", "2i", 0.1982, 0.2059, 0.4088], ["C", "2i", 0.2209, 0.0747, 0.1036], ["C", "2i", 0.231, 0.3357, 0.5023], ["C", "2i", 0.2541, 0.753, 0.4185], ["C", "2i", 0.2757, 0.1268, 0.7034], ["C", "2i", 0.285, 0.2299, 0.0751], ["C", "2i", 0.3577, 0.1969, 0.3527], ["C", "2i", 0.4431, 0.2807, 0.7635], ["H", "2i", 0.0714, 0.5713, 0.8856], ["H", "2i", 0.0432, 0.5953, 0.6546], ["H", "2i", 0.1028, 0.4455, 0.7165], ["H", "2i", 0.1956, 0.8488, 0.8353], ["H", "2i", 0.2107, 0.7625, 0.3442], ["H", "2i", 0.2353, 0.4794, 0.0575], ["H", "2i", 0.2841, 0.5848, 0.6757], ["H", "2i", 0.2839, 0.6198, 0.4079], ["H", "2i", 0.3026, 0.9759, 0.1015], ["H", "2i", 0.3403, 0.0574, 0.3053], ["H", "2i", 0.3759, 0.4274, 0.5335], ["H", "2i", 0.3616, 0.2843, 0.3044], ["H", "2i", 0.3877, 0.8608, 0.4557], ["H", "2i", 0.4099, 0.3535, 0.8327], ["H", "2i", 0.4306, 0.7664, 0.2197], ["H", "2i", 0.497, 0.2441, 0.4042], ["H", "2i", 0.4822, 0.3767, 0.7215], ["O", "2i", 0.133, 0.7685, 0.1787], ["O", "2i", 0.2997, 0.0267, 0.6147], ["S", "2i", 0.0369, 0.1569, 0.8321], ["Cl", "2i", 0.4998, 0.7376, 0.9675]], "relaxed_in": "r²SCAN+rVV10", "starting_structure": "a measured one from the Crystallography Open Database"}, "values": {"mean_charges_e": {"C": 0.03, "H": 0.05, "O": -1.25, "S": 1.38, "Cl": -0.26}, "charges_of_unlike_sites_e": {"C1": 0.0, "C2": 0.0, "C3": -0.01, "C4": -0.19, "C5": 0.0, "C6": -0.19, "C7": 0.05, "C8": 0.4, "C9": -0.02, "C10": 0.02, "C11": 0.02, "C12": 0.03, "C13": -0.04, "C14": -0.03, "C15": 0.49, "C16": 0.03, "C17": -0.02, "C18": -0.01, "H1": 0.08, "H2": 0.04, "H3": 0.02, "H4": 0.07, "H5": 0.07, "H6": 0.09, "H7": 0.01, "H8": 0.02, "H9": 0.11, "H10": 0.05, "H11": 0.02, "H12": 0.01, "H13": 0.04, "H14": 0.05, "H15": 0.11, "H16": 0.02, "H17": 0.05, "O1": -1.34, "O2": -1.16}, "mean_basin_volumes_Å3": {"C": 9.9, "H": 6.6, "O": 15.7, "S": 15.5, "Cl": 32.1}}, "ground_state": {"method": "r²SCAN+rVV10", "program": "our DFT code", "energy_above_hull_meV_per_atom": 189, "magnetic_order": "none"}, "run_times": {"this_property": ["Our DFT code, r²SCAN+rVV10 single point with Bader charges (78 atoms, 64 k-points): 60 s on 16 vCPUs (AMD EPYC)."]}}